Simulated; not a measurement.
{"formula": "Rb3ScS3", "space_group": "C2/m", "property": "band gap", "method": {"name": "HSE06, without phonons or spin–orbit coupling, but for the values that name the coupling", "program": "dft", "known_error": "In our tests on 150 semiconductors to which it gave 1 to 4 eV, HSE06 missed the measured gap by 0.3 eV on average, and was up to about 1 eV too narrow in ionic ones."}, "notes": ["Coordinates of k are in the reciprocal axes of the conventional cell."], "values": {"band_gap_eV": 3.61, "gap_type": "indirect", "valence_top_at": "zone-boundary point k = (0, 1, 0)", "conduction_bottom_at": "Γ", "least_direct_gap_eV": 3.66, "least_direct_gap_at": "Γ", "band_gap_with_spin_orbit_eV": 3.61}, "structure": {"cell": {"a": 8.913, "b": 13.478, "c": 7.936, "beta": 101.42}, "sites": [["Rb", "4g", 0, 0.1787, 0], ["Rb", "4h", 0, 0.2539, 0.5], ["Rb", "4i", 0.3833, 0, 0.1399], ["Sc", "4i", 0.1717, 0, 0.6436], ["S", "4i", 0.0992, 0, 0.3236], ["S", "8j", 0.2006, 0.3549, 0.2268]], "relaxed_in": "r²SCAN+rVV10", "starting_structure": "a calculated one, made by putting other elements into a structure from the Materials Project or the Crystallography Open Database and relaxing it with the learned potential PET-OMat"}, "ground_state": {"method": "r²SCAN+rVV10", "program": "dft", "energy_above_hull_meV_per_atom": 0, "band_gap_eV": 2.91, "magnetic_order": "none"}, "notes_on_the_results": {"notes": ["Spin–orbit coupling doesn't change the gap in r²SCAN on this structure, and so is taken not to change HSE06's."]}, "run_times": {"this_property": ["HSE06 single point with band energies (14 atoms, 3×3×3 k-mesh, bands at 7 k-points): 33 s on 16 vCPUs (Intel Xeon).", "r²SCAN single point (14 atoms, 3×3×3 k-mesh): 13 s on 4 vCPUs (Intel Xeon).", "r²SCAN single point (14 atoms, 96 k-points): 14 s on 16 vCPUs (Intel Xeon).", "r²SCAN single point with band energies, 2 runs (14 atoms, 3×3×3 k-mesh): 9 s (bands at 28 k-points) and 11 s (bands at 68 k-points) on 16 vCPUs (Intel Xeon).", "r²SCAN+SOC single point with band energies (14 atoms, 3×3×3 k-mesh, with a search for the band edges over many further k-points): 16 s on 16 vCPUs (Intel Xeon).", "Together these used 23 vCPU-minutes.", "Of these, the runs added for a study of the band edges with spin–orbit coupling (methods run: r²SCAN, r²SCAN+SOC) used 14 vCPU-minutes.", "A calculation may also rest on runs that weren't added for it."]}}